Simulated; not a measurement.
{"material": "amorphous Ta₂O₅", "defect": "Br in place of O", "method": "These results are calculated by density functional theory, in the hybrid HSE06 unless a key names another functional. The film is modelled by 6 periodic cells, with no surface, which were chosen from 8 for a low energy and a wide gap. First the learned potential PET-MAD-S 1.6 quenched them from the melt at about 70 K/ps, with springs to keep hot anions from pairing. r²SCAN then aged each by keeping whichever of over 100 local disturbances lowered it, and r²SCAN+rVV10 relaxed it to zero stress. Plain r²SCAN then relaxed its atoms once more. Each site is a random O atom of a cell. The film only relaxes about the defect, and isn't melted or annealed with it, so an impurity that was there during growth may be bonded otherwise. Our plane-wave PAW DFT code relaxed each charge at fixed volume and spin, first in r²SCAN (500 eV) from distorted starts and from the neighbouring charges' structures, and then in HSE06 (450 eV) from the best of those, at Γ. Spin–orbit coupling and zero-point motion are left out. Charged cells have Kumagai and Oba's correction, and vertical levels that of Gake et al., both in our own code, with the film's dielectric constants from perturbation theory in r²SCAN, at Γ in one to three of its cells.", "known_error": "In our tests, mostly on vacancies, H and main-group guests in oxides and nitrides, a site's thermodynamic level in HSE06 moved by 0.05 eV in VASP at the same structures (root mean square), by 0.2 in a cell four times as large, and by 0.2 with 60% more starts, which moved a mean of six sites by 0.1. Most hardly moved, and a few by 1 eV or more. Those starts moved HSE06's vertical levels by 0.4 eV, and formation energies in both HSE06 and r²SCAN by 0.2, apart from two sites in Si₃N₄. Where we compared them, HSE06's gaps of such cells lay from about 1.5 eV under measured ones (SiO₂ and AlN) to about 1 over (Nb₂O₅), so whether a level near an edge is in a real film's gap isn't settled.", "check_against_measurements": "In HSE06, eleven vertical levels in amorphous oxides were 0.9 eV from measured absorption, photoemission and detrapping energies (root mean square), which misses our bar of 0.6, though an absorption also has the attraction that these leave out. The error in a change was 1.2 eV, against 2.1 for predicting none. HSE06's thermodynamic levels in two silicate glasses failed against redox potentials in melts: under 80% of pairs were in order, and changes were worse than predicting none. A melt compensates each charge and these cells don't, and the errors follow the defect's charge, by about 1 eV for each unit.", "definitions": "A level is the Fermi level at which two relaxed charges are equal in energy, whatever barrier lies between them. A vertical level keeps the atoms of its first charge, and has no attraction between electron and hole. Each method's edges are its own highest filled and lowest empty levels of the same cell with nothing added. They can be tail states, and they and the film's own traps can lie on the miscoordinated atoms that a fast quench leaves. U is the level at which a charge gains an electron less that at which it loses one. It is given only at sites where every carrier is on or beside the defect, so its mean needn't be the difference of the mean levels. A carrier counts as spread if under about half of it lies in a sphere of 15 atoms' volume. So small a cell can't hold a shallow, hydrogen-like state. A state with no unpaired electron is spin-restricted. Each method has its own state of each charge, which is the lowest that it found, except that one with a spread carrier has to be 0.7 eV lower to count, and one with a carrier trapped elsewhere 0.5 eV. Charges that weren't tried can be lower, as the film itself can trap further carriers. A bond is any contact within 0.45 Å of the covalent radii's sum that no third atom bridges at over 80°. Formation energies have the Fermi level at the method's own valence edge, and exchange atoms with solid Br₂ and O₂ molecules. They leave out what the glass itself gained, where undoing the defect shows a gain. An atom's spin or share is that in its Voronoi cell.", "charges_tried": ["+1", "0", "−1"], "site": "3 of 6", "place_angstrom": [2.49, 3.43, 3.85], "bonds_of_the_O_that_was_there_in_r2scan": "Ta at 1.97, Ta at 2.04, Ta at 2.38 Å", "the_host_cells_atoms_by_number_of_bonds_in_r2scan": {"O": {"2": 53, "3": 22}, "Ta": {"5": 11, "6": 16, "7": 3}}, "structure_before_relaxing_made_from_the_r2scan_host": {"lattice_angstrom": [[11.624, -0.407, 0.183], [-0.397, 11.579, -0.076], [0.184, -0.077, 10.814]], "positions_angstrom": {"O1": [2.91, 5.74, 5.23], "O2": [9.47, 3.87, 9.41], "O3": [9.46, 6.57, 5.04], "O4": [4.05, 11.35, 11.11], "O5": [1.87, 8.79, 4.01], "O6": [4.8, 4.68, 3.79], "O7": [8.58, 9.22, 6.25], "O8": [9.9, 10.97, 2.96], "O9": [0.18, 5.49, 5.6], "O10": [2.19, 9.93, 1.69], "O11": [-0.23, 8.32, 6.18], "O12": [9.39, 3.57, 1.46], "O13": [-0.16, 4.14, 3.32], "O14": [2.23, 11.22, 5.72], "O15": [3.24, 1.93, 1.43], "O16": [4.48, 6.99, 6.96], "O17": [4.44, 8.81, 9.88], "O18": [5.48, 8.97, 5.09], "O19": [1.56, 3.87, 1.14], "O20": [4.92, 6.21, 9.63], "O21": [5.24, 0.93, 8.6], "O22": [9.74, 9.31, 0.92], "O23": [8.48, 1.84, 3.33], "O24": [10.16, 2.31, 7.24], "O25": [7.59, 8.34, 3.46], "O26": [4.18, 1.59, 3.75], "O27": [10.09, -0.37, 7.92], "O28": [4.41, 3.44, 9.27], "O29": [1.49, 6.33, 2.96], "O30": [11.2, 1.51, 1.53], "O31": [-0.09, 6.08, 8.19], "O32": [5.13, 4.33, 6.66], "O33": [-0.27, 8.4, 2.58], "O34": [5.94, 2.55, 2.35], "O35": [7.23, 10.84, 2.43], "O36": [6.73, 3.68, 8.77], "O37": [1.76, 13.21, -1.05], "O38": [2.32, 7.27, 9.05], "O39": [6.88, 7.98, 7.79], "O40": [6.9, 8.16, 10.64], "O41": [7.65, 4.67, 3.51], "O42": [7.25, 4.02, 0.59], "O43": [9.58, 0.05, 10.85], "O44": [4.47, 10.83, 3.06], "O45": [11.07, 4.9, 0.4], "O46": [9.02, 6.4, 2.07], "O47": [0.69, 7.58, 11.17], "O48": [9.08, 4.74, 6.98], "O49": [2.39, 8.75, 6.8], "O50": [6.99, 10.84, 4.9], "O51": [8.37, 1.56, 9.04], "O52": [4.29, 4.05, 0.85], "O53": [3.9, 2.04, 6.41], "O54": [9.53, 7.35, 7.84], "O55": [-0.35, 10.74, 5.89], "O56": [5.95, 5.96, 11.87], "O57": [0.88, 0.93, 7.91], "O58": [3.18, -1.08, 8.9], "O59": [7.08, 11.04, 7.51], "O60": [3.07, 7.34, 1.13], "O61": [5.25, 8.53, 2.11], "O62": [0.72, -0.31, 0.19], "O63": [7.61, 5.75, 9.79], "O64": [0.04, 9.92, 8.49], "O65": [0.96, 2.04, 5.49], "O66": [4.92, 9.73, 7.63], "O67": [6.52, 6.42, 5.03], "O68": [2.02, 0.41, 3.39], "O69": [6.92, -0.78, 10.13], "O70": [1.96, 4.55, 9.61], "O71": [7.03, 2.34, 6.74], "O72": [9.84, 0.5, 5.37], "O73": [8.9, 9.35, 9.11], "O74": [9.72, 6.78, 10.38], "Ta75": [10.29, 7.63, 1.27], "Ta76": [10.3, 11.22, 1.13], "Ta77": [0.98, 6.12, 9.67], "Ta78": [8.75, 0.09, 3.91], "Ta79": [5.81, 4.73, 10.26], "Ta80": [4.82, 5.68, 5.52], "Ta81": [10.14, 9.24, 7.38], "Ta82": [10.43, 6.03, 6.7], "Ta83": [1.26, 9.54, 5.57], "Ta84": [11.37, 3.35, 1.74], "Ta85": [1.44, 5.05, 4.26], "Ta86": [9.15, 4.9, 10.83], "Ta87": [5.32, 2.56, 7.62], "Ta88": [5.12, -0.74, 9.55], "Ta89": [1.64, 8.18, 2.1], "Ta90": [2.95, 3.08, 10.59], "Ta91": [7.98, 7.63, 9.27], "Ta92": [4.91, 7.6, 0.51], "Ta93": [6.03, 9.7, 3.36], "Ta94": [8.53, -0.27, 9.2], "Ta95": [7.65, 3.27, 2.39], "Ta96": [1.54, -0.26, 9.19], "Ta97": [6.67, 9.5, 6.53], "Ta98": [4.18, 3.25, 2.73], "Ta99": [2.67, 1.37, 5.02], "Ta100": [3.47, 0.06, 2.2], "Ta101": [11.16, 0.83, 6.7], "Ta102": [8.04, 6.6, 3.88], "Ta103": [8.47, 3.08, 7.84], "Ta104": [3.69, 8.22, 8.07], "Br105": [2.49, 3.43, 3.85]}}, "gap_in_hse06_ev": 4.79, "gap_in_r2scan_ev": 3.71, "levels": [{"charges": "+1/0", "above_valence_edge_in_hse06_ev": 4.61, "below_conduction_edge_in_hse06_ev": 0.19, "above_valence_edge_in_r2scan_ev": 3.68, "notes_on_hse06": ["Here the spin changes on the atoms beside the Br, and hardly on the Br itself."]}, {"charges": "0/−1", "above_valence_edge_in_hse06_ev": 4.32, "below_conduction_edge_in_hse06_ev": 0.48, "above_valence_edge_in_r2scan_ev": 4.07, "notes_on_hse06": ["Here the spin changes on the atoms beside the Br, and hardly on the Br itself."]}, {"charges": "+1/−1", "above_valence_edge_in_hse06_ev": 4.46, "below_conduction_edge_in_hse06_ev": 0.33, "above_valence_edge_in_r2scan_ev": 3.88}], "vertical_levels": [{"from_charge": "0", "to_charge": "+1", "above_valence_edge_in_hse06_ev": 3.72, "below_conduction_edge_in_hse06_ev": 1.07}], "u_by_charge_in_hse06_ev": {"0": -0.29}, "states_in_hse06": [{"charge": "+1", "unpaired_electrons": 0, "lowest_of_the_charges_tried_at_fermi_levels": "below 4.46 eV", "formation_energy_in_r2scan_ev": 2.16, "correction_included_in_hse06_ev": 0.17, "bonds_of_the_added_Br": "Ta at 2.50, Ta at 2.81, Ta at 2.85, Ta at 2.98 Å", "unpaired_electrons_tried_in_either_method": [0], "starts": {"HSE06": 2, "r²SCAN": 6}, "largest_force_ev_per_angstrom": 0.032, "relaxed_positions_of_atoms_that_moved_over_0.15_angstrom": {"O1": [2.82, 5.08, 5.41], "O3": [9.27, 6.59, 5.06], "O4": [4.05, 11.11, 11.06], "O5": [1.68, 8.87, 4.05], "O6": [4.55, 4.59, 3.5], "O9": [0.09, 5.73, 5.58], "O10": [2.12, 9.8, 1.67], "O13": [-0.21, 4.82, 3.02], "O14": [2.44, 10.97, 5.94], "O15": [3.36, 1.67, 1.58], "O16": [4.52, 6.69, 6.73], "O19": [1.58, 3.94, 0.85], "O20": [4.92, 6.29, 9.45], "O21": [5.35, 0.97, 8.73], "O22": [9.97, 9.34, 1.06], "O26": [4.33, 1.84, 4.08], "O28": [4.4, 3.66, 8.95], "O29": [2.03, 6.51, 3.22], "O31": [-0.17, 6.2, 8.15], "O32": [5.41, 4.05, 6.29], "O33": [-0.27, 7.96, 2.61], "O34": [6.11, 2.33, 2.15], "O35": [7.37, 10.81, 2.48], "O37": [1.92, 13.26, -1.05], "O44": [4.61, 10.92, 3.03], "O49": [2.51, 8.45, 6.79], "O52": [4.34, 3.82, 0.57], "O53": [3.99, 1.85, 6.63], "O55": [-0.23, 10.74, 6.11], "O56": [5.79, 5.92, 11.75], "O57": [0.6, 1.04, 8.32], "O58": [3.17, -0.85, 8.84], "O62": [0.82, -0.17, 0.35], "O64": [0.01, 9.94, 8.65], "O65": [1.22, 1.7, 5.87], "O66": [4.84, 9.6, 7.58], "O67": [6.34, 6.31, 4.68], "O68": [2.36, 0.19, 3.59], "O70": [1.86, 4.56, 9.28], "O71": [7.19, 2.21, 6.8], "Ta80": [4.78, 5.39, 5.31], "Ta82": [10.24, 6.1, 6.71], "Ta83": [1.32, 9.4, 5.74], "Ta84": [11.42, 3.5, 1.62], "Ta85": [1.33, 5.26, 4.33], "Ta87": [5.46, 2.51, 7.64], "Ta90": [2.95, 3.27, 10.25], "Ta95": [7.77, 3.21, 2.28], "Ta98": [4.41, 2.94, 2.59], "Ta99": [2.89, 1.08, 5.26], "Ta100": [3.52, -0.19, 2.14], "Ta101": [11.2, 0.76, 6.84], "Ta102": [7.98, 6.54, 3.76], "Ta104": [3.92, 7.89, 8.01], "Br105": [1.71, 2.93, 3.5]}}, {"charge": "0", "unpaired_electrons": 1, "carriers": "on or beside the defect", "formation_energy_in_r2scan_ev": 5.84, "bonds_of_the_added_Br": "Ta at 2.45, Ta at 2.71, Ta at 2.75 Å", "atoms_with_most_spin": [{"atom": "Ta85", "spin": 0.55, "from_the_added_atom_angstrom": 2.4, "bonds": "O at 1.83, O at 1.86, O at 1.95, O at 2.09, Br at 2.45 Å"}], "other_minima": [{"uncorrected_energy_over_this_in_hse06_ev": 0.2, "unpaired_electrons": 1, "carriers": "some trapped elsewhere in the film"}], "unpaired_electrons_tried_in_either_method": [1], "starts": {"HSE06": 4, "r²SCAN": 12}, "largest_force_ev_per_angstrom": 0.031, "relaxed_positions_of_atoms_that_moved_over_0.15_angstrom": {"O1": [2.96, 5.75, 5.09], "O6": [4.8, 4.42, 3.73], "O9": [0.13, 5.58, 5.75], "O12": [9.37, 3.48, 1.28], "O13": [-0.37, 4.64, 3.13], "O14": [2.42, 10.96, 5.89], "O16": [4.61, 6.86, 6.89], "O19": [1.49, 3.83, 0.97], "O29": [1.58, 6.46, 2.83], "O30": [11.11, 1.56, 1.7], "O32": [5.08, 4.22, 6.57], "O34": [6.11, 2.32, 2.12], "O49": [2.47, 8.51, 6.83], "O52": [4.34, 3.95, 0.75], "O53": [4.07, 1.85, 6.41], "O55": [-0.24, 10.71, 6.06], "O57": [0.65, 0.99, 8.23], "O62": [0.73, -0.22, 0.31], "O65": [1.2, 1.69, 5.8], "O67": [6.43, 6.34, 4.78], "O68": [2.18, 0.23, 3.52], "Ta80": [4.78, 5.58, 5.42], "Ta83": [1.3, 9.38, 5.69], "Ta85": [1.23, 5.38, 4.26], "Ta98": [4.45, 3.03, 2.58], "Ta99": [2.86, 1.05, 5.18], "Ta104": [3.85, 8.01, 8.08], "Br105": [1.95, 3.13, 3.63]}}, {"charge": "−1", "unpaired_electrons": 0, "carriers": "on or beside the defect", "lowest_of_the_charges_tried_at_fermi_levels": "above 4.46 eV", "formation_energy_in_r2scan_ev": 9.92, "correction_included_in_hse06_ev": -0.09, "bonds_of_the_added_Br": "Ta at 2.66, Ta at 2.68, Ta at 2.68 Å", "other_minima": [{"uncorrected_energy_over_this_in_hse06_ev": 0.24, "unpaired_electrons": 2, "carriers": "some trapped elsewhere in the film"}, {"uncorrected_energy_over_this_in_hse06_ev": 0.4, "unpaired_electrons": 2, "carriers": "some trapped elsewhere in the film"}, {"uncorrected_energy_over_this_in_hse06_ev": 0.46, "unpaired_electrons": 0}], "unpaired_electrons_tried_in_either_method": [0, 2], "starts": {"HSE06": 5, "r²SCAN": 21}, "largest_force_ev_per_angstrom": 0.016, "relaxed_positions_of_atoms_that_moved_over_0.15_angstrom": {"O1": [2.72, 5.82, 5.19], "O6": [4.61, 4.56, 3.7], "O9": [0.0, 4.8, 5.98], "O13": [-0.38, 4.63, 3.23], "O14": [2.39, 10.99, 5.89], "O16": [4.5, 6.86, 6.89], "O29": [1.31, 6.53, 2.92], "O30": [11.13, 1.6, 1.69], "O32": [5.02, 4.23, 6.51], "O33": [-0.3, 8.65, 2.5], "O34": [6.06, 2.42, 2.19], "O49": [2.44, 8.55, 6.87], "O52": [4.35, 3.95, 0.75], "O53": [4.04, 1.87, 6.43], "O55": [-0.26, 10.67, 6.05], "O57": [0.64, 0.97, 8.24], "O62": [0.73, -0.22, 0.32], "O65": [1.16, 1.65, 5.82], "O67": [6.35, 6.33, 4.86], "O68": [2.19, 0.22, 3.52], "Ta80": [4.68, 5.6, 5.41], "Ta82": [10.6, 5.95, 6.61], "Ta83": [1.3, 9.4, 5.68], "Ta85": [0.98, 5.56, 4.52], "Ta98": [4.35, 3.08, 2.61], "Ta99": [2.83, 1.08, 5.17], "Ta101": [11.16, 0.73, 6.82], "Ta104": [3.82, 8.06, 8.09], "Br105": [1.93, 3.18, 3.78]}}]}